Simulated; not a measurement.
{"formula": "V4SbSe8", "space_group": "I-4m2", "property": "magnetocrystalline anisotropy and orbital moments", "method": {"name": "r²SCAN with spin–orbit coupling, in the projected form, by second variation, summed by tetrahedra, without the spins' canting", "program": "dft", "known_error": "On 20 ferromagnetic metals in our tests, given their measured structures and orders, it had the measured easy direction for 16 and the anisotropy constant within a factor of two for 10, but another order can reverse its sign. r²SCAN has no unique form for spins that can tilt. On 60 random magnets with small cells, in the DFT code but with smearing, older PAW data and coarser k-meshes, the spin–orbit part in its multicollinear form, which we trust less, differed from the projected form's by a median of 21%, and had the other sign for 6."}, "notes": ["These values belong to the calculated collinear order, which may well not be the real one, and another order would have others.", "The anisotropy field is 2K/M, the magnetic hardness is √(K/μ₀M²), and the bound on the energy product is for a coercivity as large as that field.", "An element's sites are numbered as they come in the structure.", "The remaining notes are on the crystal's structure and ground state.", "Without a U, r²SCAN can turn an insulating sulfide or selenide with moments into a metal, as r²SCAN did GaV₄S₈ in our tests, though most such metals had no gap in HSE06 either.", "r²SCAN can give a metal moments that are too large, or that the real one lacks, and can choose the wrong order."], "structure": {"cell": {"a": 7.605, "c": 10.323}, "sites": [["V", "8i", 0.2257, 0, 0.3983], ["Sb", "2a", 0, 0, 0], ["Se", "8i", 0.2376, 0, 0.633], ["Se", "8i", 0.2897, 0, 0.1408]], "relaxed_in": "r²SCAN", "starting_structure": "a calculated one from the Alexandria database"}, "values": {"anisotropy_constant_MJ_per_m3": 0.064, "anisotropy_energy_meV_per_magnetic_atom": 0.03, "easy_axis": "c", "direction_is_clear_of_the_k_point_error": true, "anisotropy_field_T": 0.53, "magnetic_hardness_parameter": 0.94, "bound_on_the_energy_product_kJ_per_m3": 18, "spin_magnetisation_T": 0.3, "orbital_moments_μB": {"spins along c": {"V": -0.019, "Sb": -0.003, "Se2": 0.003, "Se1": 0.008}, "spins along a": {"V": -0.02, "Sb": -0.001, "Se2": 0.003, "Se1": 0.008}}}, "ground_state": {"method": "r²SCAN", "program": "dft", "energy_above_hull_meV_per_atom": 39, "magnetic_order": "ferromagnetic"}, "notes_on_the_results": {"notes": ["Spin–orbit coupling is added to the collinear state by second variation. In r²SCAN the spin moments within atomic spheres are V 1.82, Se2 −0.09, Se1 −0.12 μB.", "The easy axis is c. Spins at right angles to it, along a, cost 0.0296 meV per magnetic atom more, so K = 0.064 MJ/m³, to within about 0.021 from the k-points and how they are summed.", "In meV per magnetic atom, the energy along a less that along c is made of +0.0374 from spin–orbit coupling in second variation with smearing, −0.0066 from removing the smearing and −0.0011 from the dipolar fields between the atoms (without a sample's shape). Half the change in each element's spin–orbit energy is V +0.0467, Sb +0.0193, Se −0.0253. That splits what two elements cause together equally between them, and would add up to the first part if second order were exact.", "Orbital moments are means over a site's atoms, projected on orthogonalised (Löwdin) atomic orbitals, in second variation, and positive where parallel to the atom's spin.", "The dipolar part is summed over the spin density of the run without spin–orbit coupling. It leaves out each atom's field on itself, taking an atom to be all the points that lie nearest to it. With touching spheres as the atoms, it would be −0.0015 meV per magnetic atom, in place of −0.0011.", "In its projected form, r²SCAN sees the spin density only along the direction that is being tested, so a tilt of the spins away from that direction has no exchange field. Symmetry lets the spins cant when they lie along some of these directions. The projected form leaves out the energy of that canting, which can exceed the whole anisotropy, and reverse its sign.", "The finest k-mesh has 1,000 points. The directions' energies are summed on it by tetrahedra, which have no smearing but converge more slowly with the k-mesh. The density, the spin and orbital moments and the elements' shares have a Gaussian smearing of 0.1 eV. The PAW data and the cutoff, of 495 eV, are the defaults of the DFT code.", "The anisotropy is for 0 K, and includes the dipolar energy. We haven't tested the orbital moments against measurements. The anisotropy belongs to the distorted crystal, and can be quite different in space group F-43m, with which the relaxation began.", "The remaining notes are on the crystal's structure and ground state.", "The crystal's relaxation began in space group F-43m with 13 atoms in the primitive cell, and didn't keep that symmetry."]}, "run_times": {"this_property": ["r²SCAN single point (13 atoms, 5×5×5 k-mesh, spin-polarised): 31 s on 4 vCPUs (Intel Xeon).", "NumPy and SciPy, dipolar sum over the spin density: 10 s on 4 vCPUs (Intel Xeon).", "r²SCAN single point with force-theorem magnetic anisotropy, continued from the converged state (13 atoms, 5×5×5 k-mesh, 10×10×10 k-mesh for the non-self-consistent bands, spin-polarised): 4.4 min on 4 vCPUs (Intel Xeon).", "Together these used 20 vCPU-minutes."]}}